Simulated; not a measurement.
{"formula": "CsC4O3N2H4I", "space_group": "P-1", "property": "infrared spectrum", "method": {"name": "r²SCAN, from the harmonic vibrations at Γ and the Born charges", "program": "dft", "known_error": "In our tests of r²SCAN on 200 measured infrared and Raman lines of 41 crystals, half of the frequencies were within 1.6% and nine in ten within 7%, soft ones worst, but no intensity was compared with a measurement."}, "notes": ["By symmetry, the optical modes are 45Ag, seen in Raman spectra alone; and 42Au, seen in infrared spectra alone.", "Only a few kinds of bond are examined in naming a mode's motion, so it may also stretch others.", "The lines are at their harmonic, transverse frequencies. Stability away from Γ wasn't calculated. Intensities are areas, averaged over directions and for a mole of the formula as it's written. A relative one has the largest as 100, and is null where symmetry forbids the line. Only the main shares of the kinetic energy are given.", "Harmonic stretches of bonds to H lie several per cent above the real ones.", "The values leave out spin–orbit coupling.", "The remaining notes are on the crystal's structure and ground state.", "The gap in r²SCAN is typically 20 to 30% too narrow, by our tests.", "With spin–orbit coupling a gap in r²SCAN is usually too narrow, so it needn't be nearer the real one than the gap without."], "values": {"infrared_active_lines": 42, "strongest_line_cm-1": 3189, "its_intensity_km_per_mol": 3163, "total_intensity_km_per_mol": 9529, "highest_polar_longitudinal_frequency_cm-1": 3235, "lines": [{"frequency_cm-1": 30, "symmetry": "Ag", "relative_intensity": null, "raman_active": true, "kinetic_energy": "I 51%, Cs 18%"}, {"frequency_cm-1": 40, "symmetry": "Ag", "relative_intensity": null, "raman_active": true, "kinetic_energy": "I 55%, Cs 41%"}, {"frequency_cm-1": 44, "symmetry": "Au", "relative_intensity": 0, "raman_active": false, "kinetic_energy": "I 46%, Cs 38%"}, {"frequency_cm-1": 44, "symmetry": "Ag", "relative_intensity": null, "raman_active": true, "kinetic_energy": "Cs 76%"}, {"frequency_cm-1": 51, "symmetry": "Ag", "relative_intensity": null, "raman_active": true, "kinetic_energy": "Cs 49%, I 38%"}, {"frequency_cm-1": 55, "symmetry": "Ag", "relative_intensity": null, "raman_active": true, "kinetic_energy": "I 49%, Cs 18%, O 16%"}, {"frequency_cm-1": 57, "symmetry": "Au", "relative_intensity": 0, "raman_active": false, "kinetic_energy": "I 59%, Cs 19%"}, {"frequency_cm-1": 57, "symmetry": "Au", "relative_intensity": 0, "raman_active": false, "kinetic_energy": "Cs 52%, I 39%"}, {"frequency_cm-1": 59, "symmetry": "Ag", "relative_intensity": null, "raman_active": true, "kinetic_energy": "Cs 43%, I 41%"}, {"frequency_cm-1": 64, "symmetry": "Au", "relative_intensity": 0, "raman_active": false, "kinetic_energy": "O 42%, N 17%, Cs 17%"}, {"frequency_cm-1": 67, "symmetry": "Ag", "relative_intensity": null, "raman_active": true, "kinetic_energy": "Cs 36%, O 23%, I 21%"}, {"frequency_cm-1": 69, "symmetry": "Au", "relative_intensity": 0, "raman_active": false, "kinetic_energy": "Cs 52%, O 16%, C 16%"}, {"frequency_cm-1": 76, "symmetry": "Ag", "relative_intensity": null, "raman_active": true, "kinetic_energy": "O 48%, I 19%, C 17%"}, {"frequency_cm-1": 78, "symmetry": "Au", "relative_intensity": 0, "raman_active": false, "kinetic_energy": "O 35%, I 30%, C 21%"}, {"frequency_cm-1": 88, "symmetry": "Au", "relative_intensity": 0, "raman_active": false, "kinetic_energy": "O 54%, C 17%, N 15%", "motion": "turns C₄H₄O₃N₂ groups"}, {"frequency_cm-1": 93, "symmetry": "Ag", "relative_intensity": null, "raman_active": true, "kinetic_energy": "O 56%, C 23%", "motion": "turns C₄H₄O₃N₂ groups"}, {"frequency_cm-1": 103, "symmetry": "Au", "relative_intensity": 0, "raman_active": false, "kinetic_energy": "O 56%, C 20%", "motion": "turns C₄H₄O₃N₂ groups"}, {"frequency_cm-1": 108, "symmetry": "Au", "relative_intensity": 0, "raman_active": false, "kinetic_energy": "O 52%, C 25%", "motion": "turns C₄H₄O₃N₂ groups"}, {"frequency_cm-1": 109, "symmetry": "Ag", "relative_intensity": null, "raman_active": true, "kinetic_energy": "O 44%, C 26%, N 21%", "motion": "shifts C₄H₄O₃N₂ groups"}, {"frequency_cm-1": 120, "symmetry": "Ag", "relative_intensity": null, "raman_active": true, "kinetic_energy": "O 56%, C 24%", "motion": "turns C₄H₄O₃N₂ groups"}, {"frequency_cm-1": 140, "symmetry": "Ag", "relative_intensity": null, "raman_active": true, "kinetic_energy": "O 44%, C 37%"}, {"frequency_cm-1": 162, "symmetry": "Au", "relative_intensity": 1, "raman_active": false, "kinetic_energy": "O 35%, C 29%, H 22%", "motion": "bends C₄H₄O₃N₂ groups"}, {"frequency_cm-1": 170, "symmetry": "Ag", "relative_intensity": null, "raman_active": true, "kinetic_energy": "C 35%, O 33%, H 26%", "motion": "bends C₄H₄O₃N₂ groups"}, {"frequency_cm-1": 175, "symmetry": "Ag", "relative_intensity": null, "raman_active": true, "kinetic_energy": "N 56%, O 32%", "motion": "bends C₄H₄O₃N₂ groups"}, {"frequency_cm-1": 175, "symmetry": "Au", "relative_intensity": 0, "raman_active": false, "kinetic_energy": "N 40%, O 29%, H 17%", "motion": "bends C₄H₄O₃N₂ groups"}, {"frequency_cm-1": 194, "symmetry": "Ag", "relative_intensity": null, "raman_active": true, "kinetic_energy": "N 58%, O 26%", "motion": "bends C₄H₄O₃N₂ groups"}, {"frequency_cm-1": 205, "symmetry": "Au", "relative_intensity": 0, "raman_active": false, "kinetic_energy": "N 64%, O 31%", "motion": "bends C₄H₄O₃N₂ groups"}, {"frequency_cm-1": 396, "symmetry": "Au", "relative_intensity": 3, "raman_active": false, "kinetic_energy": "O 76%, N 15%", "motion": "bends C₄H₄O₃N₂ groups"}, {"frequency_cm-1": 398, "symmetry": "Ag", "relative_intensity": null, "raman_active": true, "kinetic_energy": "O 73%, N 20%", "motion": "bends C₄H₄O₃N₂ groups"}, {"frequency_cm-1": 405, "symmetry": "Ag", "relative_intensity": null, "raman_active": true, "kinetic_energy": "O 83%", "motion": "bends C₄H₄O₃N₂ groups"}, {"frequency_cm-1": 421, "symmetry": "Au", "relative_intensity": 3, "raman_active": false, "kinetic_energy": "O 81%", "motion": "bends C₄H₄O₃N₂ groups"}, {"frequency_cm-1": 452, "symmetry": "Au", "relative_intensity": 2, "raman_active": false, "kinetic_energy": "C 40%, H 34%, O 16%", "motion": "bends C₄H₄O₃N₂ groups"}, {"frequency_cm-1": 458, "symmetry": "Ag", "relative_intensity": null, "raman_active": true, "kinetic_energy": "C 40%, H 32%, O 18%", "motion": "bends C₄H₄O₃N₂ groups"}, {"frequency_cm-1": 500, "symmetry": "Ag", "relative_intensity": null, "raman_active": true, "kinetic_energy": "O 36%, C 32%, N 29%", "motion": "bends C₄H₄O₃N₂ groups"}, {"frequency_cm-1": 506, "symmetry": "Au", "relative_intensity": 4, "raman_active": false, "kinetic_energy": "O 35%, C 32%, N 29%", "motion": "bends C₄H₄O₃N₂ groups"}, {"frequency_cm-1": 527, "symmetry": "Au", "relative_intensity": 3, "raman_active": false, "kinetic_energy": "C 49%, O 22%, H 16%", "motion": "bends C₄H₄O₃N₂ groups"}, {"frequency_cm-1": 528, "symmetry": "Ag", "relative_intensity": null, "raman_active": true, "kinetic_energy": "C 48%, O 23%, H 16%", "motion": "bends C₄H₄O₃N₂ groups"}, {"frequency_cm-1": 616, "symmetry": "Au", "relative_intensity": 0, "raman_active": false, "kinetic_energy": "C 67%, H 20%", "motion": "bends C₄H₄O₃N₂ groups"}, {"frequency_cm-1": 617, "symmetry": "Ag", "relative_intensity": null, "raman_active": true, "kinetic_energy": "C 67%, H 19%", "motion": "bends C₄H₄O₃N₂ groups"}, {"frequency_cm-1": 643, "symmetry": "Ag", "relative_intensity": null, "raman_active": true, "kinetic_energy": "C 39%, O 33%", "motion": "bends C₄H₄O₃N₂ groups"}, {"frequency_cm-1": 649, "symmetry": "Au", "relative_intensity": 0, "raman_active": false, "kinetic_energy": "C 40%, O 33%", "motion": "bends C₄H₄O₃N₂ groups"}, {"frequency_cm-1": 658, "symmetry": "Au", "relative_intensity": 0, "raman_active": false, "kinetic_energy": "O 63%, C 35%"}, {"frequency_cm-1": 663, "symmetry": "Ag", "relative_intensity": null, "raman_active": true, "kinetic_energy": "O 62%, C 35%"}, {"frequency_cm-1": 750, "symmetry": "Ag", "relative_intensity": null, "raman_active": true, "kinetic_energy": "C 77%", "motion": "bends C₄H₄O₃N₂ groups"}, {"frequency_cm-1": 753, "symmetry": "Au", "relative_intensity": 0, "raman_active": false, "kinetic_energy": "C 78%", "motion": "bends C₄H₄O₃N₂ groups"}, {"frequency_cm-1": 795, "symmetry": "Au", "relative_intensity": 2, "raman_active": false, "kinetic_energy": "H 86%", "motion": "bends C₄H₄O₃N₂ groups"}, {"frequency_cm-1": 822, "symmetry": "Ag", "relative_intensity": null, "raman_active": true, "kinetic_energy": "H 83%", "motion": "bends C₄H₄O₃N₂ groups"}, {"frequency_cm-1": 871, "symmetry": "Ag", "relative_intensity": null, "raman_active": true, "kinetic_energy": "H 85%", "motion": "bends C₄H₄O₃N₂ groups"}, {"frequency_cm-1": 897, "symmetry": "Au", "relative_intensity": 8, "raman_active": false, "kinetic_energy": "H 81%", "motion": "bends C₄H₄O₃N₂ groups"}, {"frequency_cm-1": 922, "symmetry": "Ag", "relative_intensity": null, "raman_active": true, "kinetic_energy": "C 69%, H 18%", "motion": "bends C₄H₄O₃N₂ groups"}, {"frequency_cm-1": 924, "symmetry": "Au", "relative_intensity": 1, "raman_active": false, "kinetic_energy": "C 67%, H 20%", "motion": "bends C₄H₄O₃N₂ groups"}, {"frequency_cm-1": 942, "symmetry": "Au", "relative_intensity": 0, "raman_active": false, "kinetic_energy": "C 38%, H 32%, N 21%"}, {"frequency_cm-1": 946, "symmetry": "Ag", "relative_intensity": null, "raman_active": true, "kinetic_energy": "C 39%, H 30%, N 23%"}, {"frequency_cm-1": 958, "symmetry": "Ag", "relative_intensity": null, "raman_active": true, "kinetic_energy": "C 41%, N 29%, H 25%", "motion": "bends C₄H₄O₃N₂ groups"}, {"frequency_cm-1": 962, "symmetry": "Au", "relative_intensity": 0, "raman_active": false, "kinetic_energy": "C 40%, N 31%, H 24%", "motion": "bends C₄H₄O₃N₂ groups"}, {"frequency_cm-1": 1053, "symmetry": "Ag", "relative_intensity": null, "raman_active": true, "kinetic_energy": "N 57%, H 25%", "motion": "stretches C–N"}, {"frequency_cm-1": 1056, "symmetry": "Au", "relative_intensity": 1, "raman_active": false, "kinetic_energy": "N 57%, H 26%", "motion": "stretches C–N"}, {"frequency_cm-1": 1214, "symmetry": "Ag", "relative_intensity": null, "raman_active": true, "kinetic_energy": "H 78%, C 17%", "motion": "bends C₄H₄O₃N₂ groups"}, {"frequency_cm-1": 1217, "symmetry": "Au", "relative_intensity": 2, "raman_active": false, "kinetic_energy": "H 78%, C 17%", "motion": "bends C₄H₄O₃N₂ groups"}, {"frequency_cm-1": 1261, "symmetry": "Au", "relative_intensity": 7, "raman_active": false, "kinetic_energy": "C 55%, N 25%, H 20%", "motion": "stretches C–N antisymmetrically"}, {"frequency_cm-1": 1264, "symmetry": "Ag", "relative_intensity": null, "raman_active": true, "kinetic_energy": "C 54%, N 26%, H 20%", "motion": "stretches C–N antisymmetrically"}, {"frequency_cm-1": 1312, "symmetry": "Au", "relative_intensity": 2, "raman_active": false, "kinetic_energy": "H 61%, C 33%", "motion": "bends C₄H₄O₃N₂ groups"}, {"frequency_cm-1": 1319, "symmetry": "Ag", "relative_intensity": null, "raman_active": true, "kinetic_energy": "H 61%, C 34%", "motion": "bends C₄H₄O₃N₂ groups"}, {"frequency_cm-1": 1353, "symmetry": "Au", "relative_intensity": 23, "raman_active": false, "kinetic_energy": "H 60%, C 34%", "motion": "bends C₄H₄O₃N₂ groups"}, {"frequency_cm-1": 1370, "symmetry": "Ag", "relative_intensity": null, "raman_active": true, "kinetic_energy": "H 83%", "motion": "bends C₄H₄O₃N₂ groups"}, {"frequency_cm-1": 1398, "symmetry": "Au", "relative_intensity": 6, "raman_active": false, "kinetic_energy": "H 55%, C 35%", "motion": "bends C₄H₄O₃N₂ groups"}, {"frequency_cm-1": 1399, "symmetry": "Ag", "relative_intensity": null, "raman_active": true, "kinetic_energy": "C 51%, H 33%"}, {"frequency_cm-1": 1433, "symmetry": "Au", "relative_intensity": 13, "raman_active": false, "kinetic_energy": "C 64%, N 20%", "motion": "stretches C–N"}, {"frequency_cm-1": 1439, "symmetry": "Ag", "relative_intensity": null, "raman_active": true, "kinetic_energy": "C 62%, N 19%, H 16%", "motion": "stretches C–N"}, {"frequency_cm-1": 1453, "symmetry": "Au", "relative_intensity": 2, "raman_active": false, "kinetic_energy": "H 45%, N 30%, C 17%"}, {"frequency_cm-1": 1457, "symmetry": "Ag", "relative_intensity": null, "raman_active": true, "kinetic_energy": "H 34%, N 32%, C 25%"}, {"frequency_cm-1": 1497, "symmetry": "Au", "relative_intensity": 0, "raman_active": false, "kinetic_energy": "H 46%, N 24%, O 17%"}, {"frequency_cm-1": 1506, "symmetry": "Ag", "relative_intensity": null, "raman_active": true, "kinetic_energy": "H 49%, O 20%, N 19%"}, {"frequency_cm-1": 1690, "symmetry": "Ag", "relative_intensity": null, "raman_active": true, "kinetic_energy": "C 62%, O 25%", "motion": "stretches C–O"}, {"frequency_cm-1": 1710, "symmetry": "Au", "relative_intensity": 31, "raman_active": false, "kinetic_energy": "C 63%, O 27%", "motion": "stretches C–O"}, {"frequency_cm-1": 1719, "symmetry": "Ag", "relative_intensity": null, "raman_active": true, "kinetic_energy": "C 57%, O 23%", "motion": "stretches C–O"}, {"frequency_cm-1": 1726, "symmetry": "Au", "relative_intensity": 41, "raman_active": false, "kinetic_energy": "C 57%, O 22%", "motion": "stretches C–O"}, {"frequency_cm-1": 1760, "symmetry": "Au", "relative_intensity": 2, "raman_active": false, "kinetic_energy": "C 68%, O 31%", "motion": "stretches C–O"}, {"frequency_cm-1": 1766, "symmetry": "Ag", "relative_intensity": null, "raman_active": true, "kinetic_energy": "C 65%, O 29%", "motion": "stretches C–O"}, {"frequency_cm-1": 2979, "symmetry": "Ag", "relative_intensity": null, "raman_active": true, "kinetic_energy": "H 94%", "motion": "stretches C–H"}, {"frequency_cm-1": 2981, "symmetry": "Au", "relative_intensity": 3, "raman_active": false, "kinetic_energy": "H 94%", "motion": "stretches C–H"}, {"frequency_cm-1": 3081, "symmetry": "Au", "relative_intensity": 4, "raman_active": false, "kinetic_energy": "H 92%", "motion": "stretches C–H"}, {"frequency_cm-1": 3081, "symmetry": "Ag", "relative_intensity": null, "raman_active": true, "kinetic_energy": "H 92%", "motion": "stretches C–H"}, {"frequency_cm-1": 3177, "symmetry": "Ag", "relative_intensity": null, "raman_active": true, "kinetic_energy": "H 92%", "motion": "stretches N–H"}, {"frequency_cm-1": 3189, "symmetry": "Au", "relative_intensity": 100, "raman_active": false, "kinetic_energy": "H 93%", "motion": "stretches N–H"}, {"frequency_cm-1": 3198, "symmetry": "Ag", "relative_intensity": null, "raman_active": true, "kinetic_energy": "H 92%", "motion": "stretches N–H"}, {"frequency_cm-1": 3221, "symmetry": "Au", "relative_intensity": 32, "raman_active": false, "kinetic_energy": "H 92%", "motion": "stretches N–H"}]}, "structure": {"cell": {"a": 7.363, "b": 7.589, "c": 9.414, "alpha": 110.54, "beta": 101.26, "gamma": 95.92}, "sites": [["Cs", "2i", 0.1745, 0.4053, 0.289], ["C", "2i", 0.2413, 0.9198, 0.6582], ["C", "2i", 0.33, 1.0003, 0.8307], ["C", "2i", 0.359, 0.2279, 0.6487], ["C", "2i", 0.3866, 0.2132, 0.9063], ["O", "2i", 0.1521, 0.7568, 0.5882], ["O", "2i", 0.393, 0.3219, 0.5721], ["O", "2i", 0.4291, 0.2981, 0.0491], ["N", "2i", 0.2764, 0.037, 0.5801], ["N", "2i", 0.3973, 0.3097, 0.8097], ["H", "2i", 0.2411, 0.9489, 0.8935], ["H", "2i", 0.233, 0.9807, 0.4596], ["H", "2i", 0.4538, 0.454, 0.8598], ["H", "2i", 0.4603, 0.9427, 0.8461], ["I", "2i", 0.1328, 0.8417, 0.1605]], "relaxed_in": "r²SCAN", "starting_structure": "a measured one from the Crystallography Open Database"}, "ground_state": {"method": "r²SCAN", "program": "dft", "energy_above_hull_meV_per_atom": 79, "magnetic_order": "none"}, "notes_on_the_results": {"notes": ["The Born charges, as means over directions and each element's atoms, are 1.37 for Cs, 1.17 for C, −1.28 for O, −1.32 for N, 0.40 for H and −1.13 for I. A line's dipole needn't follow from the mean Born charges, since their principal values run from −0.63 to 2.86 for C, from −2.25 to −0.58 for O, from −2.30 to −0.32 for N and from −0.02 to 1.48 for H."]}, "run_times": {"this_property": ["r²SCAN DFPT Γ-point phonons, permittivity and Born charges with their ground state (30 atoms, 3×3×3 k-mesh, further k-points of its own for the field's response): 49 s on 16 vCPUs (AMD EPYC)."]}}